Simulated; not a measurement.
{"formula": "LaBi3Se6", "space_group": "P2_1/m", "property": "point defect", "of": {"defect": "Se on Bi's site", "site": ["Bi", "2e", 0.9711, 0.25, 0.6905]}, "method": {"name": "HSE06 supercell at one k-point, with the atoms held where r²SCAN+rVV10 left them after a search in PBEsol, and corrected for its size", "program": "VASP 6.6.1, with our DFT code for the band gap and the permittivities, and pydefect 0.10.1 for the correction"}, "notes": ["Charges from +1 to −1 were calculated, in a supercell of 60 atoms whose images lie 12.1 Å apart. There, at one mean-value k-point, away from Γ, VASP relaxed 13 defect structures with PBEsol, and then, with r²SCAN+rVV10, the best at each charge that the defect held. A relaxation stops, often at its first step in the second functional, once it is predicted to gain under 4 meV more in the first or 8 meV in the second, and that gain is counted. One that runs out of steps may have up to 50 meV left. The size correction (after Kumagai and Oba) uses a static permittivity of 24 to 43 by axis. Of three sites it is on the one that is lowest at a charge of +1, by 0.04 and 0.22 eV in PBEsol. Its other charges were started only there, and on another site its levels may differ.", "Only the nearest neighbours are listed, so longer bonds may be left out.", "The remaining notes are on the crystal's structure and ground state.", "Without spin–orbit coupling, the gap in r²SCAN+rVV10 of a compound of Pb, Bi or Po can be far wider than the real one, as it is in PbTe and Bi₂Te₃.", "With spin–orbit coupling a gap in r²SCAN+rVV10 is usually too narrow, so it needn't be nearer the real one than the gap without."], "caution": "The crystal's structure or ground state is in some doubt; see the notes after the results.", "values": {"host_band_gap_eV": 1.57, "stable_charges": [1, -1], "further_charges_may_be_stable": true, "transition_levels": [{"charges": "+1/-1", "above_valence_band_eV": 0.77, "below_conduction_band_eV": 0.81}]}, "structure": {"cell": {"a": 12.213, "b": 4.164, "c": 12.117, "beta": 108.36}, "sites": [["La", "2e", 0.1918, 0.25, 0.0419], ["Bi", "2e", 0.3385, 0.25, 0.4434], ["Bi", "2e", 0.5978, 0.25, 0.1505], ["Bi", "2e", 0.9711, 0.25, 0.6905], ["Se", "2e", 0.1193, 0.25, 0.4758], ["Se", "2e", 0.2439, 0.25, 0.8015], ["Se", "2e", 0.5723, 0.25, 0.3958], ["Se", "2e", 0.6065, 0.25, 0.9229], ["Se", "2e", 0.7701, 0.25, 0.7508], ["Se", "2e", 0.9669, 0.25, 0.1111]], "relaxed_in": "r²SCAN+rVV10", "starting_structure": "a calculated one from the Alexandria database"}, "ground_state": {"method": "r²SCAN+rVV10", "program": "our DFT code", "energy_above_hull_meV_per_atom": 3, "magnetic_order": "none"}, "notes_on_the_results": {"notes": ["VASP then ran HSE06 on four of the defect's structures and on the perfect cell, with the atoms held. Those are the states that were stable in r²SCAN or might become so, and the hybrid hasn't tested any other charge. The valence-band top is the perfect cell's highest level, moved by r²SCAN's step from its k-point to the true top, and the gap of 1.6 eV is HSE06's by our DFT code. These values leave out spin–orbit coupling, which narrows the ground state's gap by 0.72 eV.", "As the Fermi level rises through the gap, the defect's charge goes from +1 to −1. (+1/−1) lies 0.77 eV above the valence-band top and 0.81 eV below the conduction-band bottom. It takes more than one electron at once, but there the charge 0 lies 0.05 eV higher, so near that a negative U isn't shown.", "Counting from the valence-band top, the study from r²SCAN+rVV10's energies, in the same gap, has (+1/−1) at 0.74 eV.", "At a charge of +1, it has 5 Se at 2.43 to 3.19 Å, where Bi had 6 Se at 2.77 to 3.18 Å (of which 1 Se is now 3.49 Å away), and lies 0.4 Å off the site. At a charge of −1, it has 3 Se at 2.38 to 3.30 Å, where Bi had 6 Se at 2.77 to 3.18 Å (of which 3 Se are now 3.29 to 3.39 Å away), and lies 0.4 Å off the site.", "The remaining notes are on the crystal's structure and ground state.", "The ground state's band edges weren't searched for again with spin–orbit coupling, so its gap with that may be too wide."], "on_the_method": {"known_error": "This sort of defect wasn't checked systematically, but donors' levels deeper than 0.1 eV were 0.3 eV from measured ones on average, and anion vacancies' 0.5 eV."}}, "run_times": {"this_property": ["Our DFT code, r²SCAN single point (20 atoms, 18 k-points): 16 s on 4 vCPUs (AMD EPYC).", "Our DFT code, r²SCAN single point (20 atoms, 81 k-points): 19 s on 16 vCPUs (Intel Xeon).", "Our DFT code, r²SCAN single point with band energies, 2 runs (20 atoms, 18 k-points): 16 s (bands at 34 k-points) and 33 s (bands at 67 k-points) on 16 vCPUs (AMD EPYC).", "Our DFT code, r²SCAN single point with band energies, 2 runs (20 atoms): 26 s (18 k-points, bands at 11 k-points) and 33 s (36 k-points, bands at 4 k-points) on 4 vCPUs (AMD EPYC).", "Our DFT code, HSE06 single point with band energies (20 atoms, 36 k-points, bands at 4 k-points): 94 min on 32 vCPUs (AMD EPYC).", "Our DFT code, r²SCAN DFPT Γ-point phonons, permittivity and Born charges with their ground state (20 atoms, 48 k-points, further k-points of its own for the field's response): 6.4 min on 16 vCPUs (AMD EPYC).", "pydefect, finite-size charge corrections, 21 runs: 2 to 3 s each on 4 vCPUs (AMD EPYC), summing to 44 s.", "Its runs, timed or not, include those on the perfect crystal, and the semilocal search for the defect's structures."]}}